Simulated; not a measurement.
{"formula": "Rb2PaUSe6", "space_group": "Fm-3m", "property": "refractive index and optical absorption", "method": {"name": "r²SCAN+rVV10 by independent particles, moved to HSE06's gap, without excitons, local fields, phonons or spin–orbit coupling", "program": "dft", "known_error": "We have no test on magnets, and in our tests on 54 other crystals with direct gaps over 1.2 eV, it missed the refractive index measured below the gap by 3% on average."}, "notes": ["Spin–orbit coupling, which is left out, splits a partly filled f shell, and may change the gap and this spectrum markedly.", "The onsets share the error of HSE06's gap. We have no test on such magnets, and in our tests on four magnetic dioxides of actinides HSE06 missed the measured gap by 0.3 eV on average.", "The remaining notes are on the crystal's structure and ground state.", "Few compounds of Pa have been made, so a missing competing phase is likelier than usual.", "A partly filled 5f shell has several states in r²SCAN, and a calculation can end in one that is up to 0.1 eV per atom above the lowest, with another gap and another ranking of the magnetic orders.", "The ground state's moments on uranium are the spins alone, without the orbital moments that spin–orbit coupling brings. The real moments on uranium, and their order, may be quite different, or they may vanish.", "r²SCAN puts the filled 5f levels of uranium too high and the empty ones too low, so the real gap may be much wider than r²SCAN's.", "With spin–orbit coupling a gap in r²SCAN+rVV10 is usually too narrow, so it needn't be nearer the real one than the gap without.", "r²SCAN+rVV10 can choose the wrong magnetic order, or give one to a crystal that really has none."], "caution": "Some of these results are doubtful; see the notes after them.", "structure": {"cell": {"a": 10.897}, "sites": [["Rb", "8c", 0.25, 0.25, 0.25], ["Pa", "4a", 0, 0, 0], ["U", "4b", 0.5, 0.5, 0.5], ["Se", "24e", 0.2508, 0, 0]], "relaxed_in": "r²SCAN+rVV10", "starting_structure": "a calculated one from the Alexandria database"}, "values": {"refractive_index_at_long_wavelengths": 3.03, "electronic_permittivity": 9.17, "refractive_index_at_589_nm": 2.61, "abbe_number": null, "onset_of_direct_absorption_at_1_per_μm_eV": 1.09, "onset_above_band_gap_eV": 0.04, "onset_of_direct_absorption_at_10_per_μm_eV": 1.21, "direct_absorption_at_589_nm_per_μm": 25, "efficiency_of_an_ideal_solar_cell_0.5_μm_thick_by_direct_absorption_percent": 31.1}, "ground_state": {"method": "r²SCAN+rVV10", "program": "dft", "energy_above_hull_meV_per_atom": 18, "magnetic_order": "antiferromagnetic"}, "notes_on_the_results": {"notes": ["Every transition is moved up by 0.47 eV, which makes the least direct gap 1.05 eV, as in HSE06. That is also its band gap.", "The transition across r²SCAN+rVV10's least direct gap is weak: its Kane energy 2|p|²/m is 0.45 eV, as a mean over polarisations. That is summed over the 3 transitions within about 0.03 eV of the lowest. The first transition at that point whose mean Kane energy is 1 eV or more lies 0.09 eV higher.", "The polarisations' onsets lie close together: their spread, from where one reaches 1 per μm to where all do, is 0.07 eV.", "Up to 8 eV, the mean ε₂, smoothed by 0.1 eV, has peaks of 7.5 at 1.7 eV, 8.1 at 3.9 eV, 5.9 at 5.3 eV and 5.7 at 7.4 eV.", "Light of 589 nm lies above the direct gap, so the index there is the real part of a complex one, which we haven't tested and which can change fast with the wavelength. The mean index doesn't rise from 656 nm to 486, where it is 2.78 and 2.45, so it has no Abbe number.", "Sunlight (AM1.5G) offers 45.8 mA/cm² above the band gap of 1.05 eV, of which a film 500 nm thick on a mirror, with no reflection at its front, absorbs 44.7. With only the radiative loss of a perfect absorber with that gap, a film's efficiency would be 31.1%.", "In a magnet one shift for all transitions is crude, and those within an ion's own shell, which colour many such crystals, are missing. Its magnetic order, with its orbitals, has less symmetry than the given structure, and so adds to any difference between polarisations. Domains, or warmth, would average that part out. With Pa and uranium, spin–orbit coupling could lower the edge by anything from almost nothing to about 1.2 eV, and no value from this spectrum is corrected for that. If p, d or f levels of Pa and uranium form a band edge, spin–orbit coupling mixes them, which can brighten a weak or forbidden transition, though not one that parity forbids. r²SCAN+rVV10 misplaces the f levels of Pa and uranium, so the transitions from or to them are unreliable.", "The order of its spins splits polarisations that the given structure makes alike, so the spread of the onsets is unsure, and the birefringence may owe something to that order.", "The remaining notes are on the crystal's structure and ground state.", "The ground state's band edges weren't searched for again with spin–orbit coupling, so its gap with that may be too wide."]}, "run_times": {"this_property": ["HSE06 single point with band energies, 2 runs (20 atoms, 16 k-points, bands at 3 k-points, spin-polarised): 6.3 to 9.8 min each on 32 vCPUs (Intel Xeon).", "PBEsol+U single point, 3 runs (20 atoms, 4 k-points, spin-polarised): 30 s to 2.6 min each on 4 vCPUs (Intel Xeon), summing to 3.9 min.", "PBEsol+U search for the lowest filling of the orbitals (20 atoms, 4 k-points, spin-polarised, light settings): 7.8 min on 4 vCPUs (Intel Xeon).", "r²SCAN+rVV10 single point with independent-particle optics, 2 runs (20 atoms, 64 k-points, spin-polarised): 65 s (1 k-point for the optics, 81 empty bands) and 36 min (160 empty bands, k·p interpolation between the k-points) on 16 vCPUs (Intel Xeon).", "Together these used 19 vCPU-hours."]}}